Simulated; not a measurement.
{"formula": "YPd", "space_group": "Cmcm", "property": "plasma frequency and Fermi velocity", "method": {"name": "r²SCAN", "program": "The DFT code and BoltzTraP2 26.3.1", "known_error": "In our tests on 28 metals, its plasma frequencies missed the measured ones by 13% in the median and were mostly too high, most of all in the magnets Fe and FeSn, at 1.7 and 2.6 times the measured."}, "notes": ["BoltzTraP2 interpolated the bands from 396 irreducible k-points. The sums over the Fermi surface are at 300 K, without spin–orbit coupling. The plasma frequency is Drude's, unscreened. All electrons are taken to have one mean free path λ, which isn't calculated. Correlations that make electrons heavier are left out."], "structure": {"cell": {"a": 3.726, "b": 10.484, "c": 4.568}, "sites": [["Y", "4c", 0, 0.1371, 0.25], ["Pd", "4c", 0, 0.4146, 0.25]], "relaxed_in": "r²SCAN", "starting_structure": "a calculated one from the Materials Project"}, "values": {"plasma_frequency_eV": 4.76, "rms_fermi_velocity_1e5_m_per_s": 5.49, "resistivity_times_mean_free_path_1e-16_ohm_m2": 12.4, "lowest_plasma_frequency_eV": 3.63, "highest_plasma_frequency_eV": 5.78, "resistivity_times_mean_free_path_along_best_axis_1e-16_ohm_m2": 8.72, "resistivity_times_mean_free_path_along_worst_axis_1e-16_ohm_m2": 22.5}, "ground_state": {"method": "r²SCAN", "program": "dft", "energy_above_hull_meV_per_atom": 0, "magnetic_order": "none"}, "notes_on_the_results": {"notes": ["The plasma frequency is 5.78 eV along c, 4.63 along a and 3.63 along b, with a root mean square of 4.76.", "The resistivity times λ is 8.72 × 10⁻¹⁶ Ω m² along c, 12.2 along a and 22.5 along b, with a harmonic mean of 12.4."]}, "run_times": {"this_property": ["r²SCAN single point with band energies, 3 runs (4 atoms, 480 k-points): from 8 s (bands at 396 k-points) to 11 s (bands at 156 k-points) on 4 vCPUs, summing to 27 s.", "BoltzTraP2, band interpolation and Boltzmann transport, 2 runs (4 atoms, 3 bands): 4 s (156 irreducible k-points) and 4 s (396 irreducible k-points) on 4 vCPUs (AMD EPYC).", "Together these used 2.3 vCPU-minutes."]}}